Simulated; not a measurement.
{"material": "P6/mmm TaB₂(0001) on Pm-3m ZrRh₃(111)", "family": "joints between two conductors", "design": {"substrate": "ZrRh3", "film": "TaB2", "fit": 1}, "method": "One abrupt interface between two stoichiometric slabs in vacuum, at 0 K, with the film strained to the substrate. Indices are on the axes of each space group's standard setting. Each crystal was relaxed beforehand in r²SCAN+rVV10 in VASP. The learned potential PET-MAD ranked its faces and endings, and with D3 chose the arrangement, and but for magnetic metals and some other magnets set the film's thinning and inner displacements and each slab's far face, which DFT holds as they are. r²SCAN+rVV10 in our DFT code (PAW, 480 eV, dipole correction) relaxed up to 6 Å on each side of the interface, and the same atoms of each slab alone, for up to three pairs of endings. The values are those of the pair with the highest work of separation less the cost of its two cuts, which is the potential's less what the bare slabs gain in DFT.", "check_against_measurements": {"summary": "The works were compared with published values for 30 pairs. The 6 pairs of solid elements, whose values rest on estimated surface energies, were 0.27 J/m² off (root mean square), but the 24 of a metal on a carbide, nitride or boride, mostly measured as liquid drops and then raised by 28% (the median by which the solid metals' calculated surface energies exceed their liquids' measured surface tensions), were 1.3 J/m² too high on average, and their differences hardly beat predicting none (1.15 against 1.26 J/m²). The work functions of 41 faces, nearly all of elements, were 0.31 eV off, and 0.11 eV too low on average. Works between other compounds, and the distance, are unchecked. About a fifth of the library was added after this comparison: most of its magnets, ordered alloys and semimetals, every crystal of over 24 atoms, and those with Pr, Nd or a noble gas.", "properties": {"work of separation": {"bar": "missed, with an error in a change of 1.18 J/m², against a bar of 0.45 and 1.44 for predicting no change", "least_change_taken_as_resolved": "1.45 J/m²"}, "contact potential": {"bar": "missed, with an error in a change of 0.41 eV, against a bar of 0.30 and 0.82 for predicting no change", "least_change_taken_as_resolved": "0.45 eV"}}}, "warnings": ["Nothing tests how far the two crystals would react in time, or whether this interface could be grown. Other faces, endings or oxygen contents can give very different values."], "substrate": {"formula": "ZrRh3", "space_group": "Pm-3m", "lattice_lengths_A": [3.922, 3.922, 3.922], "face": "(111)", "cells_in_the_ending": 1, "outer_planes_before_relaxing": "ZrRh₃, ZrRh₃ at 2.3 Å", "on_the_relaxed_bare_face": "each element's outermost atom lies at a depth of 0.0 Å for Rh and 0.1 Å for Zr", "bare_work_function_eV": 4.52}, "film": {"formula": "TaB2", "space_group": "P6/mmm", "lattice_lengths_A": [3.082, 3.082, 3.31], "face": "(0001)", "cells_in_the_ending": 1, "outer_planes_before_relaxing": "Ta, B₂ at 1.7 Å", "on_the_relaxed_bare_face": "each element's outermost atom lies at a depth of 0.0 Å for Ta and 1.4 Å for B", "note": "The lattice lengths are the unstrained crystal's, and the bare levels the strained film's.", "bare_work_function_eV": 4.89}, "fit": "3 cells of TaB₂(0001) on 1 of ZrRh₃(111), with [01-10] along [10-1], in 26.6 Å² and 60 atoms; the film is strained by +3.9% and +3.9% in the plane and −2.1% along its normal", "values": {"work_of_separation_J_per_m2": 5.47, "shortest_distance_across_A": 2.46, "contact_potential_eV": 0.37}, "standard_errors": {}, "definitions": {"work_of_separation_J_per_m2": "The energy to part the interface into two relaxed slabs, with the film still strained.", "shortest_distance_across_A": "The shortest distance between an atom of the substrate and one of the film.", "contact_potential_eV": "The film's work function less the substrate's, on the bare faces that join."}, "search": ["the learned potential PET-MAD, with D3's dispersion, relaxed 32 placings of 2 pairs of endings, and has a work of separation of 5.73 J/m² for this one", "ZrRh₃ ends, before relaxing and in one cell of its face, in ZrRh₃, ZrRh₃ at 2.3 Å", "TaB₂ ends, before relaxing and in one cell of its face, in Ta, B₂ at 1.7 Å"], "other_endings": ["in the same DFT with TaB₂ ending in B₂, Ta at 1.7 Å, which ranks 0.33 J/m² behind: contact potential +1.74 eV and work of separation 5.10 J/m², with a bare work function of 6.26 eV for TaB₂ and B–Rh nearest across (its joined cell's furthest atom, of Ta, moved 0.11 Å)"], "bonding": "shortest distance across 2.46 Å (Ta–Rh, the film's atom first); contacts within 1.17 times their covalent radii and 0.7 Å of both atoms' shortest: Ta–Rh 30.0 per nm² at 2.46–3.16 Å, Ta–Zr 3.8 per nm² at 2.85 Å", "structure": {"cell_A": [[5.546, 0.0, 0.0], [-2.773, 4.803, 0.0], [0.0, 0.0, 38.4]], "symbols": "Zr Rh Rh Rh Zr Rh Rh Rh Zr Rh Rh Rh Zr Rh Rh Rh Zr Rh Rh Rh Zr Rh Rh Rh B B Ta B B Ta B B Ta B B Ta B B Ta B B Ta B B Ta B B Ta B B Ta B B Ta B B Ta B B Ta", "substrate_atoms": 24, "positions_from_the_learned_potential_A": [[2.78, 1.6, 6.85], [-1.38, 4.0, 6.83], [0.0, 1.61, 6.83], [1.38, 4.0, 6.83], [-0.0, 3.21, 9.03], [4.15, 0.8, 9.03], [2.77, 3.2, 9.03], [1.39, 0.81, 9.03], [2.77, 4.8, 11.29], [1.39, 2.4, 11.29], [0.0, 4.8, 11.29], [-1.39, 2.4, 11.29], [2.77, 1.61, 13.51], [-1.38, 4.0, 13.55], [-0.0, 1.6, 13.55], [1.38, 4.01, 13.55], [0.03, 3.19, 15.82], [4.13, 0.82, 15.82], [2.79, 3.19, 15.78], [1.4, 0.79, 15.78], [5.46, 0.05, 17.87], [1.54, 2.31, 18.08], [-0.03, 4.76, 18.22], [-1.37, 2.43, 18.22], [-0.19, 1.16, 31.57], [-1.12, 2.76, 31.57], [0.73, 2.76, 29.99], [-0.19, 1.16, 28.39], [-1.12, 2.76, 28.39], [0.73, 2.76, 26.8], [-0.19, 1.16, 25.18], [-1.12, 2.76, 25.18], [0.74, 2.76, 23.56], [-0.19, 1.16, 21.93], [-1.11, 2.75, 21.97], [0.67, 2.8, 20.35], [2.58, 2.76, 31.57], [1.66, 4.36, 31.57], [-2.04, 4.36, 29.99], [2.58, 2.76, 28.39], [1.66, 4.36, 28.39], [-2.04, 4.36, 26.8], [2.58, 2.76, 25.18], [1.66, 4.36, 25.18], [-2.04, 4.37, 23.56], [2.57, 2.76, 21.93], [1.66, 4.36, 21.93], [-1.97, 4.32, 20.49], [-0.19, 4.36, 31.57], [1.66, 1.16, 31.57], [3.51, 1.16, 29.99], [-0.19, 4.36, 28.39], [1.66, 1.16, 28.39], [3.51, 1.16, 26.8], [-0.19, 4.36, 25.18], [1.66, 1.16, 25.18], [3.51, 1.16, 23.55], [-0.18, 4.37, 21.97], [1.65, 1.17, 21.93], [3.51, 1.16, 20.4]], "relaxed_positions_A": [[2.78, 1.6, 6.85], [-1.38, 4.0, 6.83], [0.0, 1.61, 6.83], [1.38, 4.0, 6.83], [-0.0, 3.21, 9.03], [4.15, 0.8, 9.03], [2.77, 3.2, 9.03], [1.39, 0.81, 9.03], [2.77, 4.8, 11.29], [1.39, 2.4, 11.29], [0.0, 4.8, 11.29], [-1.39, 2.4, 11.29], [2.78, 1.6, 13.52], [-1.38, 4.0, 13.55], [0.0, 1.6, 13.55], [1.39, 4.0, 13.55], [0.03, 3.19, 15.83], [4.13, 0.82, 15.81], [2.78, 3.18, 15.8], [1.41, 0.8, 15.8], [5.48, 0.04, 17.86], [1.57, 2.3, 18.13], [-0.01, 4.75, 18.23], [-1.35, 2.44, 18.23], [-0.2, 1.16, 31.57], [-1.13, 2.76, 31.56], [0.72, 2.76, 29.99], [-0.2, 1.16, 28.39], [-1.13, 2.77, 28.39], [0.72, 2.77, 26.79], [-0.2, 1.17, 25.17], [-1.13, 2.77, 25.17], [0.72, 2.77, 23.57], [-0.2, 1.16, 21.92], [-1.12, 2.75, 21.97], [0.65, 2.81, 20.35], [2.57, 2.77, 31.57], [1.65, 4.36, 31.56], [-2.05, 4.36, 29.99], [2.57, 2.77, 28.39], [1.65, 4.37, 28.39], [-2.05, 4.37, 26.79], [2.57, 2.77, 25.17], [1.65, 4.37, 25.17], [-2.05, 4.37, 23.59], [2.56, 2.76, 21.93], [1.65, 4.36, 21.92], [-1.97, 4.32, 20.52], [-0.2, 4.37, 31.57], [1.65, 1.16, 31.56], [3.49, 1.16, 29.99], [-0.2, 4.37, 28.39], [1.65, 1.16, 28.39], [3.5, 1.17, 26.79], [-0.2, 4.37, 25.17], [1.65, 1.17, 25.17], [3.49, 1.17, 23.57], [-0.19, 4.37, 21.97], [1.65, 1.18, 21.93], [3.48, 1.18, 20.37]], "largest_force_eV_per_A": 0.02}, "run_times": ["structure search with the learned potential PET-MAD and D3 (60 atoms): 151 s on 16 vCPUs (AMD EPYC).", "r²SCAN+rVV10 relaxation of a slab in our DFT code, 5 runs (24 to 60 atoms): 44 to 282 s each on 16 vCPUs (Intel Xeon).", "r²SCAN+rVV10 single point of a slab in our DFT code, 5 runs (24 to 60 atoms): 47 to 188 s each on 16 vCPUs (Intel Xeon)."]}